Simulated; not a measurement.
{"formula": "VSeBr", "space_group": "C2/m", "property": "relaxed structure and formation energy", "method": {"name": "r²SCAN+rVV10", "program": "dft", "known_error": "On layered crystals in our tests, it missed measured formation enthalpies by 0.08 eV per atom and volumes by 1.9% on average. Its competing phases and elements may have used any of our builds. Put on one zero, their energies agreed within 0.13 meV per atom in nine of ten, but about one magnetic run in fifty ended in another state."}, "notes": ["A learned potential took the relaxation's first steps, and DFT finished it. No distortion of lower symmetry was looked for, except any that an order of spins or orbitals brings, so the crystal may be unstable against one.", "The hull is built from a list of measured and predicted phases of these elements, in the same method. Most of those were relaxed by a learned potential and then loosely by DFT, which in a few left the potential's cell as it was.", "In our tests the cohesive energies of 22 transition metals missed by 0.4 eV per atom on average, and a compound carries its elements' errors in proportion.", "The formation energy is relative to bcc V, trigonal Se and solid Br₂.", "Our list of phases has no other structure of this formula, so none was compared.", "Without a U, the gap in r²SCAN+rVV10 of a compound with moments on an open d shell can be several times too narrow.", "r²SCAN+rVV10 can choose the wrong magnetic order, or give one to a crystal that really has none."], "structure": {"cell": {"a": 12.654, "b": 3.638, "c": 6.161, "beta": 99.57}, "sites": [["V", "4i", 0.2485, 0, 0.2929], ["Se", "4i", 0.3761, 0, 0.6297], ["Br", "4i", 0.138, 0, 0.8794]], "relaxed_in": "r²SCAN+rVV10", "before_relaxation": {"source": "a calculated one from the Alexandria database", "space_group": "C2/m", "cell": {"a": 14.307, "b": 3.408, "c": 6.065, "beta": 97.14}, "sites": [["V", "4i", 0.2459, 0, 0.312], ["Se", "4i", 0.3706, 0, 0.6221], ["Br", "4i", 0.1523, 0, 0.8874]]}}, "values": {"formation_energy_eV_per_atom": -1.092, "energy_above_hull_meV_per_atom": 0, "cohesive_energy_eV_per_atom": 4.13, "band_gap_eV": 0.64, "gap_is_direct": false, "least_direct_gap_eV": 0.7, "density_g_per_cm3": 4.98, "volume_Å3_per_atom": 23.3, "magnetic_order": "ferromagnetic", "kind_of_order_is_decided_in_this_method": true, "net_moment_μB_per_formula_unit": 2.0, "dimensions_of_bonding": 2, "is_polar": false, "nearest_neighbours_Å": {"V–Se": 2.41, "V–Br": 2.65}, "neighbours": {"V": "3 Se (1 at 2.41 and 2 at 2.50 Å), 3 Br (2 at 2.65 and 1 at 2.69 Å) and 2 V at 3.13 Å [VSe₃Br₃ octahedron, angles 81 to 101°]", "Se": "3 V (1 at 2.41 and 2 at 2.50 Å)", "Br": "3 V (2 at 2.65 and 1 at 2.69 Å)"}, "lowest_mixture_of_other_formulas": [{"formula": "V5Se8", "space_group": "C2/m", "share_of_atoms": 0.542, "formation_energy_eV_per_atom": -0.987, "structure_is_from": "the Materials Project"}, {"formula": "V3Br8", "space_group": "R-3m", "share_of_atoms": 0.458, "formation_energy_eV_per_atom": -1.201, "structure_is_by_analogy": true}], "energy_above_that_mixture_meV_per_atom": -7}, "notes_on_the_results": {"notes": ["Through its 3 Se and 3 Br, V shares edges with 6 V.", "The strongest bonds, judged by their lengths, form layers, and the shortest contact between those is Se–Se at 3.75 Å.", "The band gap is indirect, from a point near k = (1, 0.16, 0) to the zone-boundary point k = (1, 0, 0). At their nearest, the two edges' k-points lie 0.27 Å⁻¹ apart. Both edges of the gap belong to the majority spin. The least direct gap within one spin lies at the zone-boundary point k = (1, 0, 0). Here k is in the reciprocal axes of the conventional cell."]}, "run_times": {"relaxation_and_ground_state": ["The learned potential PET-OMat, first guess at the structure, which DFT may not use (6 atoms): 8 s on 4 vCPUs (Intel Xeon).", "r²SCAN+rVV10 single point, 4 runs (6 atoms): from 6 s (128 k-points, light settings) to 18 s (128 k-points, spin-polarised, light settings) on 4 vCPUs (Intel Xeon), summing to 48 s.", "r²SCAN+rVV10 single point, 18 runs (spin-polarised): from 4 s (12 atoms, 64 k-points, light settings) to 19 s (12 atoms, 192 k-points, light settings) on 16 vCPUs, summing to 2.6 min.", "r²SCAN+rVV10 relaxation, 7 runs (spin-polarised): from 9 s (6 atoms, 144 k-points, 9 steps) to 24 s (12 atoms, 70 k-points, 9 steps) on 16 vCPUs, summing to 97 s.", "r²SCAN+rVV10 single point with band energies, 3 runs (6 atoms, 288 k-points, spin-polarised): from 8 s (bands at 277 k-points) to 11 s (bands at 46 k-points) on 16 vCPUs, summing to 29 s.", "Together these used 79 vCPU-minutes."]}}